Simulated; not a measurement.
{"formula": "Rb2Pb2USe6", "space_group": "C2/m", "property": "band gap", "method": {"name": "HSE06, without phonons or spin–orbit coupling, but for the values that name the coupling", "program": "dft", "known_error": "In our three tests on gaps that end in an empty f level, HSE06 without spin–orbit coupling lay 0 to 1.1 eV above the measured optical gap."}, "notes": ["The change that spin–orbit coupling makes to the gap is from HSE06 made self-consistent with it.", "Coordinates of k are in the reciprocal axes of the conventional cell."], "structure": {"cell": {"a": 7.479, "b": 12.741, "c": 8.306, "beta": 108.73}, "sites": [["Rb", "4g", 0, 0.1786, 0], ["Pb", "4h", 0, 0.3317, 0.5], ["U", "2c", 0, 0, 0.5], ["Se", "4i", 0.2244, 0, 0.3034], ["Se", "8j", 0.2219, 0.1493, 0.699]], "relaxed_in": "r²SCAN+rVV10", "starting_structure": "a calculated one from the Alexandria database"}, "values": {"band_gap_eV": 1.71, "gap_type": "indirect", "valence_top_at": "zone-boundary point k = (0, 0, 0.5)", "conduction_bottom_at": "zone-boundary point k = (0.5, 0.5, 0)", "least_direct_gap_eV": 1.81, "least_direct_gap_at": "zone-boundary point k = (0, 0, 0.5)", "band_gap_with_spin_orbit_eV": 1.47, "least_direct_gap_with_spin_orbit_eV": 1.53}, "ground_state": {"method": "r²SCAN+rVV10", "program": "dft", "energy_above_hull_meV_per_atom": 50, "band_gap_eV": 0.85, "band_gap_with_spin_orbit_eV": 0.67, "magnetic_order": "none"}, "notes_on_the_results": {"notes": ["The coupling changes the ground state's gap by at most a third, and on average narrows its direct gaps by under a third of the least one, so the bands are taken not to be inverted by it."]}, "run_times": {"this_property": ["HSE06 single point with band energies, 3 runs (11 atoms): from 1.7 min (18 k-points, bands at 6 k-points) to 10 min (45 k-points, bands at 7 k-points) on 16 vCPUs (Intel Xeon), summing to 14 min.", "HSE06+SOC single point with band energies (11 atoms, 3×3×3 k-mesh, bands at 3 k-points): 6.6 min on 32 vCPUs (AMD EPYC).", "Together these used 7.3 vCPU-hours."]}}